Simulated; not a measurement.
{"formula": "K2PtSe2", "space_group": "Immm", "property": "Bader charges", "method": {"name": "r²SCAN+rVV10, with Bader's analysis of the density", "program": "our DFT code", "known_error": "In our tests on over 100 crystals, our DFT code's and VASP's mean charges of an element differed by 0.01 e in the median, and by about 0.3 e at most, in perchlorates, where our DFT code's match a calculation with all the electrons."}, "notes": ["A Bader charge is not an oxidation state: in a salt it's usually smaller, and in an alloy it also counts how the atoms share the space.", "Our own script averages the atoms' charges, and gives any maximum of the density on a bond between two like atoms of a non-metal or metalloid to those atoms.", "The values leave out spin–orbit coupling.", "The remaining notes are on the crystal's structure and ground state.", "The gap in r²SCAN+rVV10 is typically 20 to 30% too narrow, by our tests."], "caution": "The crystal's structure or ground state is in some doubt; see the notes after the results.", "structure": {"cell": {"a": 3.749, "b": 7.329, "c": 9.604}, "sites": [["K", "4i", 0, 0, 0.3007], ["Pt", "2b", 0, 0.5, 0.5], ["Se", "4g", 0, 0.2229, 0]], "relaxed_in": "r²SCAN+rVV10", "starting_structure": "a calculated one from the Materials Project"}, "values": {"mean_charges_e": {"K": 0.79, "Pt": -0.16, "Se": -0.71}, "mean_basin_volumes_Å3": {"K": 21.0, "Pt": 25.8, "Se": 32.1}}, "ground_state": {"method": "r²SCAN+rVV10", "program": "our DFT code", "energy_above_hull_meV_per_atom": 0, "magnetic_order": "none"}, "notes_on_the_results": {"notes": ["The remaining notes are on the crystal's structure and ground state.", "Learned potentials relaxed some other structures of this formula and put them higher, and DFT didn't calculate them, so one may still be lower."]}, "run_times": {"this_property": ["Our DFT code, r²SCAN+rVV10 single point with Bader charges (5 atoms, 288 k-points): 12 s on 4 vCPUs (AMD EPYC)."]}}